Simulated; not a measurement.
{"formula": "YZn11Al", "space_group": "C2/m", "property": "plasma frequency and Fermi velocity", "method": {"name": "r²SCAN", "program": "The DFT code and BoltzTraP2 26.3.1", "known_error": "In our tests on 28 metals, its plasma frequencies missed the measured ones by 13% in the median and were mostly too high, most of all in the magnets Fe and FeSn, at 1.7 and 2.6 times the measured."}, "notes": ["BoltzTraP2 interpolated the bands from 826 irreducible k-points. The sums over the Fermi surface are at 300 K, without spin–orbit coupling. The plasma frequency is Drude's, unscreened. All electrons are taken to have one mean free path λ, which isn't calculated. Correlations that make electrons heavier are left out."], "structure": {"cell": {"a": 5.217, "b": 12.337, "c": 6.69, "beta": 112.66}, "sites": [["Y", "2a", 0, 0, 0], ["Zn", "2d", 0, 0.5, 0.5], ["Zn", "4e", 0.25, 0.25, 0], ["Zn", "8j", 0.1058, 0.3899, 0.2169], ["Zn", "8j", 0.178, 0.178, 0.3537], ["Al", "2c", 0, 0, 0.5]], "relaxed_in": "r²SCAN", "starting_structure": "a calculated one from the Alexandria database"}, "values": {"plasma_frequency_eV": 5.68, "rms_fermi_velocity_1e5_m_per_s": 9.48, "resistivity_times_mean_free_path_1e-16_ohm_m2": 15.5, "lowest_plasma_frequency_eV": 5.05, "highest_plasma_frequency_eV": 6.67, "resistivity_times_mean_free_path_along_best_axis_1e-16_ohm_m2": 11.6, "resistivity_times_mean_free_path_along_worst_axis_1e-16_ohm_m2": 19.1}, "ground_state": {"method": "r²SCAN", "program": "dft", "energy_above_hull_meV_per_atom": 9, "magnetic_order": "none"}, "notes_on_the_results": {"notes": ["The plasma frequency is 6.67 eV along a, 5.17 along b and 5.05 normal to the ab plane, with a root mean square of 5.68. On their own k-mesh, these sums have 0.21 states per eV and atom at the Fermi level.", "The resistivity times λ is 11.6 × 10⁻¹⁶ Ω m² along a, 18.3 along b and 19.1 normal to the ab plane, with a harmonic mean of 15.5."]}, "run_times": {"this_property": ["r²SCAN single point with band energies, 5 runs (13 atoms, 240 k-points): from 15 s (bands at 125 k-points) to 32 s (bands at 826 k-points) on 16 vCPUs (AMD EPYC), summing to 1.7 min.", "BoltzTraP2, band interpolation and Boltzmann transport, 3 runs (13 atoms, 4 bands): from 12 s (125 irreducible k-points) to 14 s (826 irreducible k-points) on 4 vCPUs (Intel Xeon), summing to 38 s.", "Together these used 30 vCPU-minutes."]}}